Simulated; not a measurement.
{"formula": "CaCuSb", "space_group": "P6_3/mmc", "property": "point defect", "of": {"defect": "La on Ca's site"}, "method": {"name": "HSE06 supercell at one k-point, with the atoms held where r²SCAN left them after a search in PBEsol, and corrected for its size", "program": "VASP 6.6.1, with our DFT code for the band gap and the permittivities, and pydefect 0.10.1 for the correction", "known_error": "Twenty donors' levels were 0.13 eV from measured ones on average, but the eight deeper than 0.1 eV were 0.3 off and the worst 1.2; those tests had no host whose gap r²SCAN closes."}, "notes": ["Charges from +1 to −3 were calculated, in a supercell of 48 atoms whose images lie 11.3 Å apart. There, at one mean-value k-point, away from Γ, VASP relaxed 18 defect structures with PBEsol, and then, with r²SCAN, the best at each charge that the defect held. A relaxation stops, often at its first step in the second functional, once it is predicted to gain under 4 meV more in the first or 8 meV in the second, and that gain is counted. One that runs out of steps may have up to 50 meV left. The size correction (after Kumagai and Oba) uses a static permittivity of 18 to 24 by axis, from our DFT code's perturbation theory with r²SCAN. That functional gives this crystal next to no gap, so the permittivity is a rough one, from a coarse k-mesh that avoids the points of high symmetry, and with the response to a field in HSE06.", "Only the nearest neighbours are listed, so longer bonds may be left out."], "caution": "Some of these results are doubtful; see the notes after them.", "values": {"host_band_gap_eV": 0.29}, "structure": {"cell": {"a": 4.432, "c": 8.241}, "sites": [["Ca", "2a", 0, 0, 0], ["Cu", "2c", "1/3", "2/3", 0.25], ["Sb", "2d", "1/3", "2/3", 0.75]], "relaxed_in": "r²SCAN", "starting_structure": "a measured one from the Crystallography Open Database"}, "ground_state": {"method": "r²SCAN", "program": "our DFT code", "energy_above_hull_meV_per_atom": 0, "magnetic_order": "none"}, "notes_on_the_results": {"notes": ["VASP then ran HSE06 on four of the defect's structures and on the perfect cell, with the atoms held. Those are the states that were stable in r²SCAN or might become so, and the hybrid hasn't tested any other charge. The valence-band top is the perfect cell's highest level, moved by r²SCAN's step from its k-point to the true top, and the gap of 0.3 eV is HSE06's by our DFT code. Spin–orbit coupling is left out, and may narrow that gap by up to a few tenths of an eV.", "The study in r²SCAN has these doubts. At a charge of 0 the electron settles on La, whose empty 4f levels r²SCAN puts too low, so that charge's energy and levels aren't settled. The hybrid ran only on its structures, so a level beside a charge of 0 isn't settled here either.", "A carrier is widely spread in the hybrid. In so small a cell its exchange with itself and the size correction then make its level too deep, so that isn't settled.", "As the Fermi level rises through the gap, the defect's charge seems to go from +1 to 0. (+1/0) isn't settled, and came out 0.13 eV above the valence-band top and 0.17 eV below the conduction-band bottom. No negative state was found to be stable in the gap (though the crossing (0/−2) lies only 0.14 eV inside the conduction band).", "Counting from the valence-band top, the study from r²SCAN's energies, in the same gap, has (+1/0) at 0.14 eV. Not all of that study's levels are settled.", "At a charge of +1, it has 6 Cu at 3.29 Å, 6 Sb at 3.29 Å and 8 Ca at 4.13 to 4.46 Å, where Ca had 6 Cu at 3.29 Å, 6 Sb at 3.29 Å and 8 Ca at 4.12 to 4.43 Å. At a charge of 0, with one unpaired electron and 36% of the atoms' spin on one La, it has 6 Cu at 3.27 Å, 6 Sb at 3.28 to 3.32 Å and 8 Ca at 4.15 to 4.44 Å, where Ca had 6 Cu at 3.29 Å, 6 Sb at 3.29 Å and 8 Ca at 4.12 to 4.43 Å.", "At a charge of 0 a carrier has a wide orbital, which in so small a cell gains up to 0.12 eV too much by exchange with itself, so it may be bound that much less.", "Where La has a partly filled d or f shell, its levels are less sure, since its structures and spins are r²SCAN's, and a hybrid too can misplace such a shell. At a charge of −1 the extra electrons spread widely from each of the search's usual starting structures that settled in PBEsol, whose conduction band lies too low. So four distorted starting structures were relaxed again at a k-point where that band lies 0.10 eV higher. The lowest structure that kept those electrons localised gave no such state back at the usual k-point, with its atoms held. A DX centre isn't ruled out.", "In r²SCAN the crystal's bands meet or nearly do, so its step to the valence-band top is rough.", "The remaining notes are on the crystal's structure and ground state.", "The ground state's bands, in r²SCAN, touch or overlap only slightly, and that functional can close a real gap.", "Spin–orbit coupling takes the ground state's density of states at the Fermi level from 0.02 to 0.06 per eV per atom."]}, "run_times": {"this_property": ["Our DFT code, r²SCAN single point (6 atoms, 75 k-points): 5 s on 4 vCPUs (AMD EPYC).", "Our DFT code, HSE06 single point with band energies (6 atoms, 144 k-points, bands at 1 k-point): 30 s on 16 vCPUs (AMD EPYC).", "Our DFT code, r²SCAN single point with band energies (6 atoms, 196 k-points, bands at 4 k-points): 7 s on 4 vCPUs (AMD EPYC).", "Our DFT code, r²SCAN DFPT permittivity and Born charges with their ground state, stopped by an error (6 atoms, 75 k-points): 64 s on 16 vCPUs (AMD EPYC).", "Our DFT code, HSE06 DFPT permittivity and Born charges with their ground state (6 atoms, 75 k-points): 12 min on 16 vCPUs (AMD EPYC).", "Our DFT code, r²SCAN DFPT Γ-point phonons with their ground state (6 atoms, 75 k-points): 8.6 min on 4 vCPUs (AMD EPYC).", "pydefect, finite-size charge corrections, 24 runs: 2 to 3 s each on 4 vCPUs, summing to 52 s.", "Its runs, timed or not, include those on the perfect crystal, and the semilocal search for the defect's structures."]}}